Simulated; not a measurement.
{"formula": "SnS2", "space_group": "R-3m", "property": "refractive index and optical absorption", "method": {"name": "r²SCAN+rVV10 by independent particles, moved to HSE06's gap, without excitons, local fields, phonons or spin–orbit coupling", "program": "dft", "known_error": "In our tests on 54 crystals with direct gaps over 1.2 eV, it missed the refractive index measured below the gap by 3% on average, while Abbe numbers were about a quarter too high, and absorption near the edge was often only half the measured."}, "notes": ["Local fields would lower the index and the absorption most for light polarised perpendicular to its layers. In our tests on four layered semiconductors, that index less the one within the layers was 0.2 to 0.6 too high, so a large birefringence may be half the real one, and a small one many times too small or of the wrong sign.", "The onsets share the error of HSE06's gap. In our tests on 150 semiconductors to which it gave 1 to 4 eV, HSE06 missed the measured gap by 0.3 eV on average, and was up to about 1 eV too narrow in ionic ones.", "Coordinates of k are in the reciprocal axes of the conventional cell.", "The remaining notes are on the crystal's structure and ground state.", "A crystal with this formula and space group has been made, but this one began from another, predicted structure, and needn't have the same arrangement of atoms.", "The gap in r²SCAN+rVV10 is typically 20 to 30% too narrow, by our tests."], "values": {"refractive_index_at_long_wavelengths": 2.45, "electronic_permittivity": 6.0, "refractive_index_at_589_nm": 2.59, "refractive_index_at_589_nm_by_polarisation": {"across c": 2.67, "along c": 2.43}, "birefringence_at_long_wavelengths": 0.202, "birefringence_at_589_nm": 0.244, "abbe_number": null, "onset_of_direct_absorption_at_1_per_μm_eV": 2.81, "onset_above_band_gap_eV": 0.5, "onset_of_direct_absorption_at_10_per_μm_eV": 3.8, "direct_absorption_at_589_nm_per_μm": 0, "efficiency_of_an_ideal_solar_cell_0.5_μm_thick_by_direct_absorption_percent": 6.0}, "measured": ["Measured on SnS2 (P-3m1): electronic permittivity 5.7 (along c, infrared reflectivity).", "Measured on SnS2 (P-3m1): electronic permittivity 7.6 (in the basal plane, infrared reflectivity).", "Measured on SnS2 (P-3m1): refractive index 2.85 (in the basal plane).", "Measured on SnS2 (P-3m1): refractive index 2.16 (along c).", "Measured on SnS2 (P-3m1): refractive index 2.16 (at 589 nm, least principal value).", "Measured on SnS2 (CdI2 type, P-3m1): refractive index 2.72 (single crystal, at 2100 nm, in the basal plane, 300 K, reflectivity).", "Measured on SnS2 (P-3m1): refractive index 2.85 (at 589 nm, middle principal value).", "Measured on SnS2 (CdI2 type, P-3m1): size of the birefringence 0.69 (single crystal, at 690 nm)."], "structure": {"cell": {"a": 3.651, "c": 20.068}, "sites": [["Sn", "3a", 0, 0, 0], ["S", "6c", 0, 0, 0.4065]], "relaxed_in": "r²SCAN+rVV10", "starting_structure": "a calculated one from the Open Quantum Materials Database"}, "ground_state": {"method": "r²SCAN+rVV10", "program": "dft", "energy_above_hull_meV_per_atom": 26, "magnetic_order": "none"}, "notes_on_the_results": {"notes": ["Every transition is moved up by 0.61 eV, which makes the least direct gap 2.63 eV, as in HSE06. The band gap in HSE06 is 2.31 eV, and without phonons nothing is absorbed between the two.", "The transition across r²SCAN+rVV10's least direct gap, at the zone-boundary point k = (0.5, 0, 0.5), is forbidden or nearly so: its Kane energy 2|p|²/m is under 0.01 eV. The first transition at that point whose mean Kane energy is 1 eV or more lies 2.11 eV higher.", "The polarisations' onsets lie close together: their spread, from where one reaches 1 per μm to where all do, is 0.04 eV.", "Up to 10 eV, the mean ε₂, smoothed, has peaks of 13 at 5.2 eV, 11 at 6.4 eV and 12 at 7.4 eV.", "The mean index rises by 0.1295 from 656 to 486 nm, for an Abbe number of 12.3, which doesn't count, since the crystal absorbs at or near those wavelengths.", "Sunlight (AM1.5G) offers 8.8 mA/cm² above the band gap of 2.31 eV, of which a film 500 nm thick on a mirror, with no reflection at its front, absorbs 3.3 by direct transitions. With only the radiative loss of a perfect absorber with that gap, a film's efficiency would be 6.0%. With so indirect a gap a real film also absorbs with a phonon's help, as silicon does, and could be far more efficient.", "The remaining notes are on the crystal's structure and ground state.", "The crystal lies 26 meV per atom above another structure of this formula, a measured one (COD 7038079) in space group P-3m1."]}, "run_times": {"this_property": ["HSE06 single point with band energies (3 atoms, 196 k-points, bands at 5 k-points): 9 s on 16 vCPUs (AMD EPYC).", "r²SCAN+rVV10 single point with independent-particle optics, 2 runs (3 atoms, 256 k-points): 7 s (1 k-point for the optics, 7 empty bands) and 30 s (15 empty bands) on 4 vCPUs (AMD EPYC).", "Together these used 4.9 vCPU-minutes."]}}